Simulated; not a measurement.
{"formula": "BaSr7Cu4Co4O24", "space_group": "Cm", "property": "Bader charges", "method": {"name": "r²SCAN+U (U = 2.3 eV on Co), with Bader's analysis of the density", "program": "our DFT code", "known_error": "In our tests on over 100 crystals, our DFT code's and VASP's mean charges of an element differed by 0.01 e in the median, and by about 0.3 e at most, in perchlorates, where our DFT code's match a calculation with all the electrons."}, "notes": ["Sites are numbered by element in the order of the structure's list, and are given only where an element's atoms differ by 0.05 e or more.", "A Bader charge is not an oxidation state: in a salt it's usually smaller, and in an alloy it also counts how the atoms share the space.", "Our own script averages the atoms' charges, and gives any maximum of the density on a bond between two like atoms of a non-metal or metalloid to those atoms.", "Electrons between the atoms, as in an electride, count as an atom's unless the density has a maximum there.", "The remaining notes are on the crystal's structure and ground state.", "r²SCAN+U can choose the wrong magnetic order, or give one to a crystal that really has none.", "With a U, an order of the d orbitals can distort a crystal far more than it really does."], "caution": "The crystal's structure or ground state is in some doubt; see the notes after the results.", "values": {"mean_charges_e": {"Ba": 1.58, "Sr": 1.64, "Cu": 1.42, "Co": 1.74, "O": -1.07}, "charges_of_unlike_sites_e": {"O1": -1.03, "O2": -1.06, "O3": -1.08, "O4": -1.06, "O5": -1.08, "O6": -1.07, "O7": -1.07, "O8": -1.09, "O9": -1.09, "O10": -1.09, "O11": -1.07, "O12": -1.05, "O13": -1.07, "O14": -1.05}, "mean_basin_volumes_Å3": {"Ba": 19.4, "Sr": 15.0, "Cu": 7.1, "Co": 6.7, "O": 11.5}}, "structure": {"cell": {"a": 10.911, "b": 10.903, "c": 7.646, "beta": 90.01}, "sites": [["Ba", "2a", 0, 0, 0], ["Sr", "2a", 0.0008, 0, 0.502], ["Sr", "2a", 0.4962, 0, 0.0006], ["Sr", "2a", 0.4957, 0, 0.5025], ["Sr", "4b", 0.2484, 0.248, 0.5023], ["Sr", "4b", 0.2485, 0.2478, 0.0001], ["Cu", "2a", 0.2486, 0, 0.2518], ["Cu", "2a", 0.2489, 0, 0.7508], ["Cu", "4b", 0.4981, 0.2496, 0.7509], ["Co", "2a", 0.7469, 0, 0.2525], ["Co", "2a", 0.7468, 0, 0.7507], ["Co", "4b", 0.498, 0.2491, 0.2525], ["O", "2a", 0.25, 0, 0.5017], ["O", "2a", 0.2542, 0, 0.0009], ["O", "2a", 0.745, 0, 0.0014], ["O", "2a", 0.7462, 0, 0.5019], ["O", "4b", 0.1255, 0.1285, 0.745], ["O", "4b", 0.1246, 0.3762, 0.7511], ["O", "4b", 0.1252, 0.379, 0.2523], ["O", "4b", 0.1269, 0.1281, 0.2561], ["O", "4b", 0.3684, 0.3769, 0.2552], ["O", "4b", 0.3687, 0.3736, 0.7456], ["O", "4b", 0.3734, 0.1241, 0.2526], ["O", "4b", 0.3751, 0.1246, 0.7501], ["O", "4b", 0.498, 0.2463, 0.0118], ["O", "4b", 0.4979, 0.2491, 0.4916]], "relaxed_in": "r²SCAN+U (U = 2.3 eV on Co)", "starting_structure": "a calculated one from the Materials Project"}, "ground_state": {"method": "r²SCAN+U", "program": "our DFT code", "energy_above_hull_meV_per_atom": 118, "magnetic_order": "ferrimagnetic"}, "notes_on_the_results": {"notes": ["The remaining notes are on the crystal's structure and ground state.", "The crystal's structure is within 0.1 Å of space group R3m.", "The crystal's relaxation began in space group R3m with 40 atoms in the primitive cell, and didn't keep that symmetry.", "The crystal comes out as a metal with its U, which suits insulators: a U favours moments, and an order of charges or orbitals that would open a gap can be missed."]}, "run_times": {"this_property": ["Our DFT code, r²SCAN+U single point with Bader charges (40 atoms, 200 k-points, spin-polarised): 9.4 min on 16 vCPUs (AMD EPYC)."]}}